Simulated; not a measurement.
{"formula": "Hf2NbSi2", "space_group": "P4/mbm", "property": "Bader charges", "method": {"name": "r²SCAN, with Bader's analysis of the density", "program": "our DFT code", "known_error": "In our tests on over 100 crystals, our DFT code's and VASP's mean charges of an element differed by 0.01 e in the median, and by about 0.3 e at most, in perchlorates, where our DFT code's match a calculation with all the electrons."}, "notes": ["A Bader charge is not an oxidation state: in a salt it's usually smaller, and in an alloy it also counts how the atoms share the space.", "Our own script averages the atoms' charges, and gives any maximum of the density on a bond between two like atoms of a non-metal or metalloid to those atoms.", "Electrons between the atoms, as in an electride, count as an atom's unless the density has a maximum there.", "The values leave out spin–orbit coupling."], "structure": {"cell": {"a": 6.818, "c": 3.707}, "sites": [["Hf", "4g", 0.1755, 0.6755, 0], ["Nb", "2b", 0, 0, 0.5], ["Si", "4h", 0.3752, 0.8752, 0.5]], "relaxed_in": "r²SCAN", "starting_structure": "a calculated one from the Open Quantum Materials Database"}, "values": {"mean_charges_e": {"Hf": 1.35, "Nb": 0.37, "Si": -1.54}, "mean_basin_volumes_Å3": {"Hf": 14.5, "Nb": 18.2, "Si": 19.5}}, "ground_state": {"method": "r²SCAN", "program": "our DFT code", "energy_above_hull_meV_per_atom": 0, "magnetic_order": "none"}, "run_times": {"this_property": ["Our DFT code, r²SCAN single point with Bader charges (10 atoms, 504 k-points): 43 s on 4 vCPUs (AMD EPYC)."]}}